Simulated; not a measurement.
{"defect": "Mg in place of Ga", "passivant": "H", "place": "5.9 Å into the GaN from interface 1, the Ga face, (0001), of GaN under Si₃N₄", "stack": "Si₃N₄ on the polar faces of GaN", "series": ["H beside Mg on the Ga site of GaN in a stack of Si₃N₄ on the polar faces of GaN, by its depth at interface 1, the Ga face, (0001), of GaN under Si₃N₄"], "model": "The clean cell has 292 atoms and is 11.5 × 11.5 Å in the plane. It repeats 12 Å of GaN and 11 Å of amorphous Si₃N₄, with no vacuum. In the plane the GaN has r²SCAN's lattice constant (a = 3.184 Å). The film is one small network of about 3.0 g/cm³, which stands in for the glass. 10% of its atoms are H, which its band edges and permittivity leave out. Interface 1 has 13 Ga–N bonds to the film. Interface 2 has seven N–Si bonds to the film, with three threefold N atoms left unbonded to it. Both faces' bonding was chosen by counting electrons, to fill every bond and to offset the crystal's polarisation. In r²SCAN the highest filled level, which lies mostly on N in the film, is 0.4 eV over the channel's valence edge. The cell has one twofold N atom, five fourfold N atoms and one fivefold Si atom. The cell is one of 48 networks that were annealed by switching bonds under a model of springs, with 21 H atoms on chosen sorts of site. The learned potential PET-MAD relaxed the lowest, and r²SCAN chose among eight for a low energy, a clean gap, a small field in the channel and a usual density. The cell was aged until 47 anneals and pushes with PET-MAD proposed nothing that r²SCAN put 0.01 eV lower. r²SCAN then relaxed its atoms and its period. A real interface has many local structures, and this is only one.", "method": "Plane-wave PAW DFT in our DFT code, with waves that fade out about a cutoff of 510 eV and end at 561, the one k-point (¼, ¼, ¼) and 0.01 eV of Gaussian smearing. The meta-GGA r²SCAN and the screened hybrid HSE06 each relaxed all the atoms, at a fixed lattice. The learned potential PET-MAD, which knows no charge, relaxed 52 starts of the bare defect and 84 with the passivant, and proposed their forms. Rough neutral single points, and then the relaxed states' orbitals, suggested which charges could be stable with the Fermi level between about 0.0 and 3.5 eV on HSE06's scale below. No charge past ±4 was tried, nor past ±2 in a cell that differs from the clean one only by an O atom or an added H. r²SCAN relaxed the likeliest forms, and any that were built by rule, with the charge 0 or −1 when bare and 0 with the passivant. In each charge that the bare defect or the passivated one held, it also relaxed any new form among the lowest two that another learned potential found from those forms and 32 or more distortions. For the bare and the passivated defect that search had two rounds, whose starts and forms are counted together, repeats included. The second had more and other distortions, and handed up to twice as many forms to r²SCAN. HSE06 relaxed the lowest of them, and further starts. Each charge's lowest state was then solved again with a free spin and a search for lower electronic states. A charge counts only if it stays at the defect, and its periodic images are removed by this study's own solution of Komsa and Pasquarello's model for layered dielectrics. The single points are only of the charges that HSE06 holds. So small a cell can't show a shallow level. A layer's band edges are calculated apart, in the same functional on a k-mesh, and lined up by the potential at its inner atoms. They are the bulk material's, and lack a thin layer's confinement, though a monolayer's are those of the lone sheet. A crystal's have r²SCAN's shift from spin–orbit coupling, which nothing else has, and a glass's lie in the tails of its bands. No energy has vibrations or temperature.", "known_errors": "Against 10 measured activation energies of H₂'s reaction with dangling bonds and of the H's loss, with zero-point terms, HSE06 was 0.35 eV off on average (16% of their size). That missed our marks, but beat predicting no change between like cases. The others' mean misses were: HISS 0.36 eV (17%), r²SCAN 0.39 eV (18%). At the Si and Ge of a channel, its barriers counted from H₂ in the gas were on average 0.33 eV too low (21%), and its energies to free an H atom 0.48 eV too high (18%). Some of the measured barriers count from H₂ dissolved in the oxide, which could move that first error by 0.1 eV (6%) either way. Those are all in Si, SiGe, SiC or SiO₂, and no other material's, passivant's or step's energy was checked. r²SCAN's anharmonic X–H stretches were on average 2.6% from 12 measured ones, some of them on free surfaces. That failed our check, as it did no better between like cases than predicting no change. Against 10 measured levels of dangling bonds at Si and SiC under SiO₂, HSE06 was 0.58 eV off on average (28% of the gap). That failed our check, as it did no better between like cases than predicting no change. On Si its +1/0 levels were on average 0.31 eV too low (28%), and its 0/−1 levels 0.13 eV too high (12%). On SiC those of a C adatom over a second-layer C, which may not be the measured centre, were 2.01 eV too high (62%). On the hollow site, which was tried afterwards, its +1/0 level was 0.43 eV too low (13%), and its 0/−1 level 0.92 eV too high (28%). Against 46 measured levels of main-group defects in bulk crystals, placed in the middle of such stacks' channels, HSE06 gave a value for 43, and was 0.13 eV off on average (7% of the gap). That missed our marks, but beat predicting no change between like cases. Against 24 measured levels of transition metals placed likewise, HSE06 was 0.18 eV off on average (13% of the gap). That passed our check. Against 9 measured levels in insulators, which are less surely assigned, HSE06 gave a value for 7, and was 0.54 eV off on average (8% of the insulator's calculated gap), mostly too low. That missed our marks, but beat predicting no change between like cases. Against 36 measured valence offsets at insulators, HSE06 was 0.73 eV off on average (36% of their size), mostly too low. That missed our marks, but beat predicting no change between like cases. HSE06's isotropic hyperfine couplings were a median of 22% from 9 measured ones. That missed our marks, but beat predicting no change between like cases. This stack's HSE06 barrier for holes from amorphous Si₃N₄ into GaN, at its (0001) face, is 0.10 eV (23%) over the median of 4 laboratories' measurements, which span 1.6 eV. This stack's HSE06 barrier for holes from GaN into amorphous Si₃N₄, at its (000-1) face, is 0.51 eV (11% of the latter layer's calculated gap) under the median of 2 laboratories' measurements. At the nitride's K centre (a dangling bond on Si with three N behind it), HSE06 had the neutral's spin on that Si, as measured, at 6 of 6 sites, and the measured negative U at 2 of 6 sites (with no value at 1). The mean of its two levels was 1.22 eV too low (27% of the gap). This is no independent check. A 4×4 k-mesh moved r²SCAN's formation energies of seven defects by up to 0.03 eV (about 1%) in a stack on Si that is 12 Å wide, and a Si vacancy's by 0.18 eV (about 5%) in one of 11 Å. The search for forms had one round unless the method says two, and it can miss a lower one, above all in a glass. After one round, a harder search put some charge over 0.1 eV lower in r²SCAN in 18 of 70 random defects, by 0.55 eV on average (19% of those formation energies) and up to 1.3. After two, a third round did so in 8 of 50 others, by 0.47 eV on average (23% of those formation energies) and up to 1.0. A state with fewer than two unpaired electrons had our DFT code's light search for lower electronic states, and its standard one lowered none of 180 such states. In 139 defects, VASP's r²SCAN levels on the same structures differed by 0.02 eV on average (0.8% of the first layer's HSE06 gap). In 73 cases drawn at random, a wider search from another seed found a passivated form over 0.1 eV lower in r²SCAN for 21, by up to 3.44 eV (74% of its binding energy). In 69 cases, VASP's r²SCAN binding energy on the same structures differed by 0.03 eV on average (0.5%).", "notes": ["The lone interstitial: In HSE06's charge +1 it brings the new bonds N5–Ga50 and N65–H293.", "In HSE06 the valence band of amorphous Si₃N₄ reaches into the gap of GaN, to 0.57 eV, so a level or a Fermi level under that lies in that band.", "Bare: None of the other charges that were tried gave HSE06 a deep level in that range. This cell can't show a shallow level.", "With the passivant: No other charge was run, as no form had an orbital at the defect that could take one in that range. This cell can't show a shallow level."], "conventions": "Edges, levels and orbitals count from each functional's own valence edge of GaN, where that layer comes nearest to the bare defect, though a lone interstitial inside that layer counts from the edge at its own place. A built-in field makes that edge vary with depth, which moves any energy that changes the charge. A binding energy is what it takes to remove the passivant, and a reaction energy is negative where passivation gives energy off. An energy at an edge or at mid-gap has the Fermi level there in GaN, and each defect in its lowest held charge. Atoms keep their numbers in the clean stack, added ones follow those, and z runs across the layers. Each near atom is at its periodic image nearest the defect, so a bond may cross the cell's edge. An IAO charge is an atom's charge in our DFT code's intrinsic atomic orbitals.", "band_edges_eV": {"HSE06": {"GaN": {"valence": 0.0, "conduction": 3.21}, "amorphous Si₃N₄": {"valence": 0.57, "conduction": 5.01}}, "HISS": {"GaN": {"valence": 0.0, "conduction": 4.06}, "amorphous Si₃N₄": {"valence": 0.46, "conduction": 5.74}}, "TASK": {"GaN": {"valence": 0.0, "conduction": 3.11}, "amorphous Si₃N₄": {"valence": 0.66, "conduction": 5.17}}, "r²SCAN": {"GaN": {"valence": 0.0, "conduction": 2.36}, "amorphous Si₃N₄": {"valence": 0.62, "conduction": 4.17}}, "G₀W₀ from HSE06, in the bulk crystal, on HSE06's scale, with no like correction to the defect's levels": {"known_error": "G₀W₀'s edges aren't shown to be better than the hybrids'. It has no vertex terms or vibrations, its gap of Si is 1.41 eV, or 26% over the 1.12 measured at room temperature, and a start from r²SCAN made seven crystals' gaps 6 to 15% narrower.", "GaN": {"valence": -0.8, "conduction": 3.11}}}, "binding_energy_eV": {"against a free H atom": {"at the valence edge": {"HSE06": 3.95, "HISS": 4.39, "r²SCAN": 3.38}, "at mid-gap": {"HSE06": 2.34, "HISS": 2.37, "r²SCAN": 2.2}, "at the conduction edge": {"HSE06": 0.74, "HISS": 0.34, "r²SCAN": 1.02}}, "against interstitial H, as found at one place 4.9 Å into the GaN": {"at the valence edge, where HSE06 gives that the charge +1": {"HSE06": 0.23, "r²SCAN": 0.24}, "at mid-gap, where HSE06 gives that the charge +1": {"HSE06": 0.23, "r²SCAN": 0.24}, "at the conduction edge, where HSE06 gives that the charge +1": {"HSE06": 0.23, "r²SCAN": 0.24}}}, "reaction_energy_at_mid-gap_eV": {"exchanging atoms with H₂ molecules": {"HSE06": -0.08, "HISS": -0.1, "r²SCAN": 0.14}}, "effect on the gap of GaN": {"bare, it has the charge −1 across the gap, as a fixed charge or an ionised acceptor; with the passivant, it is neutral across the gap": ["HSE06", "HISS", "r²SCAN"]}, "lowest_held_charges_as_the_Fermi_level_rises_through_that_gap": {"bare": {"HSE06": ["−1"], "HISS": ["−1"], "TASK": ["−1"], "r²SCAN": ["−1"]}, "passivated": {"HSE06": ["0"], "HISS": ["0"], "r²SCAN": ["0"]}}, "charge_transition_levels_eV": {"bare": "No deep level was found.", "passivated": "No deep level was found."}, "agreement_of_the_functionals": {"spread_of_the_binding_energy_at_mid-gap": "0.17 eV, or 7% of HSE06's binding energy", "all_give_the_reaction_with_the_elements_one_sign": false, "all_give_one_effect_on_the_gap": true}, "bare_at_mid-gap_in_HSE06": [{"charge": "−1", "net_spin_moment_mu_B": 0, "atoms": [{"atom": "Mg293", "bonds_angstrom": {"N75": 2.026, "N73": 2.035, "N63": 2.038, "N104": 2.047}, "bond_angles_degrees": [108.7, 108.9, 109.4, 109.4, 109.7, 110.7], "iao_charge": 1.63}], "new_bonds_angstrom": {"N63–Mg293": 2.04, "N73–Mg293": 2.04, "N75–Mg293": 2.03, "N104–Mg293": 2.05}, "largest_move_of_a_host_atom_angstrom": {"within 5 Å": 0.09, "beyond": 0.04}, "included_correction_for_periodic_images_eV": 0.1}], "passivated_in_HSE06": [{"charge": "0", "net_spin_moment_mu_B": 0, "atoms": [{"atom": "Mg293", "bonds_angstrom": {"H294": 1.881, "N73": 1.956, "N63": 1.956, "N75": 1.992}, "bond_angles_degrees": [71.7, 107.1, 107.2, 116.4, 117.7, 122.4], "iao_charge": 1.64}, {"atom": "H294", "bonds_angstrom": {"N104": 1.016, "Mg293": 1.881}, "bond_angles_degrees": [124.6], "iao_charge": 0.23}], "new_bonds_angstrom": {"N63–Mg293": 1.96, "N73–Mg293": 1.96, "N75–Mg293": 1.99, "N104–H294": 1.02, "Mg293–H294": 1.88}, "largest_move_of_a_host_atom_angstrom": {"within 5 Å": 0.22, "beyond": 0.05}, "included_correction_for_periodic_images_eV": 0.0, "near_atoms_angstrom": {"Mg293": [-0.09, -0.37, -0.86], "H294": [0.09, 0.37, 0.86], "N104": [-0.04, -0.15, 1.73], "N75": [0.37, 1.56, -1.05], "N63": [1.35, -1.67, -1.09], "N73": [-1.98, -0.84, -1.09], "Ga82": [2.1, 2.01, -0.36], "Ga118": [-1.87, -0.76, 2.13], "Ga108": [1.29, -1.53, 2.15], "Ga90": [-0.95, 2.77, -0.37], "Ga120": [0.41, 1.68, 2.46], "N105": [-0.94, 2.79, 1.61], "N97": [2.12, 2.03, 1.63], "Ga60": [0.36, 1.54, -3.0], "Ga88": [0.83, -3.37, -0.41], "Ga86": [-2.31, -2.6, -0.44], "N44": [-0.07, -0.31, -3.61], "Ga48": [1.31, -1.59, -3.01], "Ga58": [-1.89, -0.83, -3.01]}}], "hydrogen's_vibrations_in_r²SCAN": {"charge": "0", "harmonic_modes_of_its_H_with_all_other_atoms_held_per_cm": [596, 1273, 3282], "their_zero_point_energy_eV": {"H": 0.319, "D": 0.226}}, "higher_forms_with_the_passivant": {"charge 0": {"r²SCAN": [{"eV_higher": 0.22, "net_spin_moment_mu_B": 0, "new_bonds_angstrom": {"N63–Mg293": 1.97, "N73–Mg293": 2.03, "N75–H294": 1.03, "N104–Mg293": 1.98, "Mg293–H294": 1.82}}, {"eV_higher": 0.31, "net_spin_moment_mu_B": 0, "new_bonds_angstrom": {"N63–Mg293": 1.96, "N73–Mg293": 1.97, "N75–H294": 1.03, "N104–Mg293": 2.05, "Mg293–H294": 1.79}}, {"eV_higher": 0.37, "net_spin_moment_mu_B": 0, "new_bonds_angstrom": {"N63–Mg293": 2.04, "N73–Mg293": 2.03, "N75–Mg293": 2.03, "N97–H294": 1.01, "N104–Mg293": 2.04}, "broken_bonds_angstrom": {"Ga82–N97": 2.98}}, {"eV_higher": 0.61, "net_spin_moment_mu_B": 0, "new_bonds_angstrom": {"N63–Mg293": 2.04, "N73–Mg293": 2.03, "N75–Mg293": 2.02, "Ga81–H294": 1.9, "N96–H294": 1.01, "N104–Mg293": 2.04}, "broken_bonds_angstrom": {"Ga81–N96": 2.82}}]}}, "run_times": ["r²SCAN relaxation in our DFT code, 22 runs (292 to 293 atoms): 60 to 903 s each on 16 vCPUs (AMD EPYC, Intel Xeon).", "search of the defect's forms with the learned potential PET-MAD, 6 runs (292 to 293 atoms): 242 to 725 s each on 16 vCPUs (AMD EPYC, Intel Xeon).", "r²SCAN single point with a search for lower states in our DFT code, 5 runs (292 to 293 atoms): 124 to 408 s each on 16 vCPUs (AMD EPYC, Intel Xeon).", "r²SCAN rough single points on the proposed forms in our DFT code, 18 runs (292 to 293 atoms): 75 to 339 s each on 16 vCPUs (AMD EPYC, AMD EPYC 9755, AMD EPYC 9R45, Intel Xeon, Intel Xeon 6975P-C).", "relaxations with a learned potential, and not DFT, 11 runs (292 to 293 atoms): 6 to 18 s each on one shared H100.", "r²SCAN relaxation in our DFT code, 23 runs (292 to 293 atoms): 12 to 22 s each on one H100.", "HSE06 relaxation in our DFT code (292 atoms): 520 s on 16 vCPUs (AMD EPYC).", "HSE06 single point with a search for lower states in our DFT code (292 atoms): 599 s on 32 vCPUs (AMD EPYC).", "HSE06 relaxation in our DFT code (292 atoms): 23 s on one H200.", "HSE06 relaxation in our DFT code, 5 runs (292 to 293 atoms): 17 to 65 s each on one H100.", "HSE06 single point with a search for lower states in our DFT code (292 atoms): 40 s on one H200.", "HISS single point with a search for lower states in our DFT code (292 atoms): 52 s on one H200.", "HISS single point with a search for lower states in our DFT code (292 atoms): 620 s on 32 vCPUs (AMD EPYC).", "TASK single point with a search for lower states in our DFT code, 2 runs (292 atoms): 135 to 146 s each on 16 vCPUs (AMD EPYC).", "r²SCAN single point with a search for lower states in our DFT code (293 atoms): 14 s on one H100.", "HSE06 single point with a search for lower states in our DFT code, 4 runs (293 atoms): 39 to 50 s each on one H100.", "HISS single point with a search for lower states in our DFT code (293 atoms): 59 s on one H100.", "r²SCAN displacements of hydrogen in our DFT code (293 atoms): 277 s on 16 vCPUs (Intel Xeon 6975P-C)."]}